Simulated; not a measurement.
{"formula": "Pd3Ag", "space_group": "Pmm2", "property": "plasma frequency and Fermi velocity", "method": {"name": "r²SCAN", "program": "The DFT code and BoltzTraP2 26.3.1", "known_error": "In our tests on 28 metals, its plasma frequencies missed the measured ones by 13% in the median and were mostly too high, most of all in the magnets Fe and FeSn, at 1.7 and 2.6 times the measured."}, "notes": ["BoltzTraP2 interpolated the bands from 1316 irreducible k-points. The sums over the Fermi surface are at 300 K, without spin–orbit coupling. The plasma frequency is Drude's, unscreened. All electrons are taken to have one mean free path λ, which isn't calculated. Correlations that make electrons heavier are left out.", "These are the figures of the magnetic order that is given, and can change much with that order."], "caution": "The crystal's structure or ground state is in some doubt; see the notes after the results.", "structure": {"cell": {"a": 2.755, "b": 4.634, "c": 4.857}, "sites": [["Pd", "1a", 0, 0, 0], ["Pd", "1b", 0, 0.5, 0.3246], ["Pd", "1c", 0.5, 0, 0.4934], ["Ag", "1d", 0.5, 0.5, 0.8233]], "relaxed_in": "r²SCAN", "starting_structure": "a calculated one from the Alexandria database"}, "values": {"plasma_frequency_eV": 4.9, "rms_fermi_velocity_1e5_m_per_s": 3.38, "resistivity_times_mean_free_path_1e-16_ohm_m2": 8.47, "lowest_plasma_frequency_eV": 3.5, "highest_plasma_frequency_eV": 6.07, "resistivity_times_mean_free_path_along_best_axis_1e-16_ohm_m2": 5.58, "resistivity_times_mean_free_path_along_worst_axis_1e-16_ohm_m2": 13.2, "spin_polarisation_of_current_percent": 7}, "ground_state": {"method": "r²SCAN", "program": "dft", "energy_above_hull_meV_per_atom": 32, "magnetic_order": "ferromagnetic", "kind_of_order_is_decided_in_this_method": false}, "notes_on_the_results": {"notes": ["The plasma frequency is 6.07 eV along a, 4.79 along c and 3.50 along b, with a root mean square of 4.90.", "The resistivity times λ is 5.58 × 10⁻¹⁶ Ω m² along a, 10.1 along c and 13.2 along b, with a harmonic mean of 8.47.", "The mean plasma frequency is 3.58 eV for the majority spin and 3.35 eV for the minority spin, which add in squares. In these sums the two spins have 0.50 and 0.75 states per eV and atom, with root-mean-square velocities of 3.91 and 2.98 × 10⁵ m/s. With one relaxation time, the current's spin polarisation is 7%, in favour of the majority spin.", "The remaining notes are on the crystal's structure and ground state.", "Another structure of this formula, one built by analogy with a form of Pd₃Au, in space group Pm-3m, lies 22 meV per atom below the crystal.", "The magnetic order is undecided, since the lowest states are too close to rank with confidence. DFT often gives a metal weak moments that the real one lacks, so this one's may not be real."]}, "run_times": {"this_property": ["r²SCAN single point with band energies, 6 runs (4 atoms, 3,360 k-points, spin-polarised): from 48 s (bands at 320 k-points) to 58 s (bands at 525 k-points) on 16 vCPUs (Intel Xeon), summing to 5.1 min.", "BoltzTraP2, band interpolation and Boltzmann transport, 3 runs (4 atoms, 18 bands): from 35 s (208 irreducible k-points) to 45 s (1,316 irreducible k-points) on 4 vCPUs (Intel Xeon), summing to 2.0 min.", "Together these used 90 vCPU-minutes."]}}